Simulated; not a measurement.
{"formula": "Cs2TeI6", "space_group": "Fm-3m", "property": "a U for most anions' p and metals' d shells, and the gap", "method": {"name": "ACBN0, starting from the crystal as relaxed in r²SCAN+rVV10", "program": "Octopus 16.4; Quantum ESPRESSO 7.5", "run_in": "PBEsol+U by ACBN0", "as_run": ["Octopus calculated a U, less its J, for each shell below, from its own orbitals and occupations by ACBN0, self-consistently in PBEsol, without spin or spin–orbit coupling and with no atom moved."], "by_quantity": ["band gap: PBEsol with ACBN0's U's"], "in_general": "ACBN0 gives most anions' p shells and most metals' filled or filling d shells a U, from their Hartree–Fock energy, self-consistently in PBEsol without spin–orbit coupling. Its orbitals aren't orthogonalised, which can change gaps by 1 eV. A magnet starts from its ground state's order, and its orbitals' states aren't searched. On 67 crystals, four magnetic, our tests missed measured gaps by 0.5 eV on average, and by up to 2.4. Octopus calculates the U's and the bands, and Quantum ESPRESSO checks the gap with the same U's. Our own scripts read the gaps from them."}, "notes": ["Octopus calculated a U, less its J, for each shell below, from its own orbitals and occupations by ACBN0, self-consistently in PBEsol, without spin or spin–orbit coupling and with no atom moved.", "The band edges were sought on the k-mesh, and at the ground state's own edges and nearest valleys."], "values": {"band_gap_by_ACBN0_in_eV": 1.74, "mean_U_of_the_most_electronegative_anion's_p_shell_by_ACBN0_in_eV": 4.3}, "structure": {"cell": {"a": 11.683}, "sites": [["Cs", "8c", 0.25, 0.25, 0.25], ["Te", "4a", 0, 0, 0], ["I", "24e", 0.252, 0, 0]], "relaxed_in": "r²SCAN+rVV10", "starting_structure": "a calculated one from the Materials Project"}, "notes_on_the_results": {"notes": ["Hubbard U: I 5p 4.27 and Te 5p 0.86 eV. No other shell gets one. A state counts towards a U by its share on that shell, so the U is smaller, often by half, where the shell's band mixes with another.", "Band gap: those U's give 1.74 eV (Quantum ESPRESSO, which checks it, gives 1.75 eV). It is indirect, and the least direct one is 2.15 eV. In plain PBEsol, on the same structure, the gap is 1.12 eV."]}, "run_times": {"this_calculation": ["Octopus, PBEsol ACBN0 self-consistent DFT+U ground state with a second run without U (9 atoms, 2×2×2 k-mesh, 50×50×50 real-space grid): 12 min on 16 vCPUs (AMD EPYC)."]}}